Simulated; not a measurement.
{"formula": "La6RuIr", "space_group": "R-3", "property": "optical response and colour of a metal", "method": {"name": "r²SCAN", "program": "dft", "known_error": "In our tests on 21 metals, its reflectance near 633 nm missed the measured one by 4 percentage points in the median, but by 19 to 28 in copper, TiN and AuAl₂, and in an earlier test by 38 in VN."}, "notes": ["The spectrum is that of independent particles, without local fields or spin–orbit coupling. The free electrons' damping isn't calculated, but taken as 0.1 eV. The transitions between bands are smeared by 0.1 eV, and their lifetimes, which would smooth peaks and dips, are left out.", "A reflectance is a flat surface's at normal incidence, and the colour is that of its mirror reflection in daylight. They and ε are means over polarisations. The film is free-standing and has that mean ε, and the sunlight is AM1.5G. The sphere is far smaller than the wavelength, and a value for a range is a mean over photon energy.", "r²SCAN misplaces the f levels of La, so the transitions from or to them are unreliable.", "The lowest plasmon is taken as the first energy at which ε₁ rises through zero with an ε₂ under 2, or under 5 if that zero is sharp. The strongest peak of energy loss can lie far higher. Over 8 eV ε₁ often grazes zero, so the plasmon can be many eV wide, and another zero could have counted. Its energy hasn't been tested against measurement."], "values": {"unscreened_plasma_energy_of_free_electrons_eV": 2.42, "least_unscreened_plasma_energy_over_polarisations_eV": 2.37, "polarisation_of_plasmon_and_onset": "none, as they are those of the mean ε", "lowest_plasmon_eV": 10.23, "interband_onset_eV": null, "reflectance_percent": {"450 nm": 50, "550 nm": 53, "633 nm": 57, "650 nm": 58}, "permittivity_at_633_nm": {"ε1": -4.3, "ε2": 18}, "interband_ε2": {"0.5 eV": 68, "0.75 eV": 37, "1 eV": 38, "1.25 eV": 33, "1.5 eV": 24, "2 eV": 17, "3 eV": 11, "5 eV": 5.1}, "plasmonic_quality_−ε1/ε2_at_633_nm": 0.24, "colour_CIELAB": {"L*": 78, "a*": 2, "b*": 4, "C*": 4}, "sunlight_absorbed_by_an_opaque_piece_percent": 42, "daylight_through_a_10_nm_film_percent": 29, "width_of_hyperbolic_range_eV": 0.0, "absorption_of_a_small_sphere_in_water_um2_per_um3": {"400 to 700 nm": 19, "700 to 1350 nm": 5.2}, "mean_interband_ε2_from_800_to_2500_nm": 37}, "structure": {"cell": {"a": 6.96, "c": 20.196}, "sites": [["La", "18f", -0.0021, 0.329, 0.9176], ["Ru", "3a", 0, 0, 0], ["Ir", "3b", 0, 0, 0.5]], "relaxed_in": "r²SCAN", "starting_structure": "a calculated one from the Alexandria database"}, "ground_state": {"method": "r²SCAN", "program": "dft", "energy_above_hull_meV_per_atom": 58, "magnetic_order": "none"}, "notes_on_the_results": {"notes": ["The free electrons' plasma energy is 2.42 eV (2.4 across c and 2.5 along c). The mean ε₁ first rises through zero at 0.80 eV, but with an ε₂ of 37 that is too damped to count as a plasmon. The lowest zero that is sharp, or has little loss, is the plasmon at 10.23 eV.", "The mean ε₂ of the transitions between bands is already over 1 at 0.3 eV, the lowest energy that is looked at, so no onset is given. A clear window, in which it stays under 1 just above the plasmon, is looked for only where the plasmon lies under 5 eV.", "At 633 nm, depending on the polarisation, it reflects 56% across c and 59% along c, a contrast of 3 points.", "The absorption of a small sphere of it in water has no strong, clear peak between 0.5 and 5 eV, but rises to 106 μm² per μm³ by 5 eV. The sphere's plasmon needs ε₁ near −3.5 and a small ε₂.", "From 1.08 eV to 1.32 eV, ε₁ is negative for one polarisation and positive for another, and that is the widest of several such stretches. But to count as hyperbolic it has to be larger in size than ε₂ in both, and no such range is 0.05 eV wide. Within that stretch it comes nearest at 1.15 eV, where ε is −4.2 + 38i across c and 3.7 + 38i along c."]}, "run_times": {"this_property": ["r²SCAN single point with independent-particle optics (8 atoms, 245 k-points, 208 bands, k·p interpolation between the k-points): 3.8 min on 4 vCPUs (AMD EPYC)."]}}